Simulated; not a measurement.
{"property": "hyperfine couplings of a paramagnetic defect, as ESR and ENDOR would see them", "host": "4H-SiC", "formula": "SiC", "defect": "S on a site of C next to an interstitial C", "symbol": "S_C–C_i", "charge": 1, "spin_S": "1/2", "lies_on": "the quasi-cubic site of C", "method": "Every coupling is calculated by DFT, and not measured, in the plane-wave PAW program VASP 6.6.1 (a patched build), with the tensors as in Szász, Hornos, Marsman and Gali (Phys. Rev. B 88, 075202). Each is under its method's name: the screened hybrid HSE06; DD-PBE0, an unscreened hybrid with a share of 1/ε∞ = 0.151 of exact exchange (with ε∞ from r²SCAN in our DFT code); the meta-GGA r²SCAN; or the GGA PBEsol. With less exact exchange a trapped carrier tends to spread further. The cell has 160 sites, on r²SCAN's lattice from our DFT code, with the Γ point alone, a cutoff of 400 eV and the PAW files C, S_GW and Si_GW. The starting structure and the spin came from an earlier search over sites, shapes and spins, in r²SCAN and HSE06 in our DFT code. Further HSE06 relaxations in that program led to a lower state, which is the one used here. HSE06 relaxed it at that spin, aiming at forces under 0.05 eV/Å. Each method was then made self-consistent at that one structure and spin, from HSE06's orbitals. To show the one k-point's error, which is probably smaller in the hybrids, PBEsol was also run on a 2×2×2 Monkhorst–Pack mesh. The contact term includes VASP's perturbative term for the core's polarisation at C, which VASP finds with a GGA's potential in every method. It leaves out the frozen core's polarisation at S and Si. The calculation is scalar-relativistic, with no spin–orbit coupling, and so has no g shift and no orbital term. It has no vibrations either. Nuclear spins, moments and abundances are from EasySpin's table, after Stone (IAEA INDC(NDS)-0658 and 0650).", "lab_check": "For nuclei other than transition-metal guests' own, the method passed its check against 73 measured couplings of 45 centres: HSE06's median error in a coupling's size was 7%, with 65 within 30%. DD-PBE0's was 7%, r²SCAN's 10% and PBEsol's 19%. HSE06's median error in 16 measured quadrupole couplings' sizes was 8%, and 58 of 71 centres had the point group of their source's model. Signs weren't checked, and many of the measured values were read from abstracts or from others' tables. Another 8 measured centres have no finished calculation.", "known_error": "In tests in HSE06 on a few centres, the largest coupling of the atom with the most spin changed by up to 7% in a cell twice as large (5 centres, in SiC, AlN, Si₃N₄ and HfO₂), by up to 3% with a higher cutoff and finer grids (9 centres), and by under 1% when relaxed further (10). In the first two of those tests, weaker couplings changed by up to 11% and 6%. All of those were at the Γ point. For five more centres in smaller cells of InGaZnO₄, In₂O₃ and ZnO, three of them at a mean-value point, the higher cutoff and finer grids changed none by over 4%. In narrower gaps the spin reaches further, and the errors are larger: for Se⁺ in Si, in PBEsol, 512 sites on a mesh changed the nearest Si's coupling by about 20%, and a weaker one by over a factor of two. Each PAW file was tested on a few small radicals or free ions, against all-electron X2C in PySCF in the same functional, with the coupling's operator by our own code. Each isotope below has VASP's error in a for the worst test with s-like spin, and for the worst with pure p or d spin, whose a comes from polarisation alone, where there was such a test. Those errors are percentages of the all-electron HSE06 value, and a positive one lies on the side away from zero. With p or d spin, much of r²SCAN's and PBEsol's difference from HSE06 in a is this error in the core's treatment, so b and the atoms' spins compare the functionals more fairly. The field gradients weren't tested in that way. Quadrupole couplings of B, Zn, Ga, Ge and In may be somewhat off. Searching 61 defects again, with three times the random moves, found a lower state at 7 of their 183 stable charges (4%).", "definitions": "Couplings are for H = S·A·I, with the state's whole spin S, and include the sign of the isotope's magnetic moment. The isotropic part a is the contact term. The axial part b is half of the dipolar principal value of largest size, so an axial tensor has a + 2b along its axis and a − b across it. At g = 2, 28.0 MHz splits a line by 1 mT. Vzz is the electric field gradient's principal value of largest size, and η is |Vxx − Vyy|/|Vzz|. In the methods other than HSE06, b and Vzz are from the principal values whose axes lie nearest to HSE06's. An atom's spin is the net spin, in electrons, of all the space that is nearer to it than to any other atom, so a vacancy's is shared among its neighbours. The parts by angular momentum are those within its PAW sphere, which misses much of a diffuse orbital and can take in some of a neighbour's. Places are in Å from the defect's middle. They and the axes are in the Cartesian frame of the primitive cell below. A small v is a vacancy.", "notes": ["The two parts aren't bonded to each other, but lie on opposite sides of one Si."], "structure_in_HSE06": {"in_words": "One S lies on a 4-fold site of C, with 4 Si at 2.17 to 2.47 Å. One C lies 0.79 Å from a 4-fold site of C, with 1 C at 1.42 Å and 3 Si at 1.80 to 1.85 Å. Those two atoms are 4.30 Å apart. Of the host's other atoms, these have drawn apart: Si–C from 1.89 to 2.60 Å and Si–C from 1.89 to 2.55 Å.", "atoms_as_element_x_y_z_spin": ["S 0.00 -0.03 3.19 0.00", "C -0.02 -0.47 -1.08 0.07", "C 0.02 0.50 -2.11 0.62", "Si 1.66 -1.11 -1.01 0.03", "Si -1.69 -1.13 -1.02 0.03", "Si -0.01 -0.08 0.72 0.00", "Si -1.74 0.97 4.02 0.00", "Si 1.74 0.97 4.02 0.00", "Si 0.00 -2.04 4.02 0.00", "Si 0.01 2.03 -1.20 0.01", "C -1.66 -1.00 0.87 0.02", "C 1.64 -0.99 0.87 0.02"]}, "spin_on_all_atoms_by_element": {"HSE06": {"C": 0.85, "S": 0.0, "Si": 0.15}, "DD-PBE0": {"C": 0.84, "S": 0.0, "Si": 0.16}, "r²SCAN": {"C": 0.85, "S": 0.0, "Si": 0.15}, "PBEsol": {"C": 0.81, "S": 0.0, "Si": 0.19}, "PBEsol on the mesh": {"C": 0.82, "S": 0.0, "Si": 0.18}}, "isotopes": {"¹³C": {"I": "1/2", "γ/2π_MHz/T": 10.708, "natural_abundance_percent": 1.07, "tests_on_radicals": {"with s-like spin": {"all_electron_a_in_HSE06_MHz": 288, "VASP's_error_percent": {"HSE06": 1, "r²SCAN": 9, "PBEsol": 5}}, "with pure p spin": {"all_electron_a_in_HSE06_MHz": 83.2, "VASP's_error_percent": {"HSE06": 5, "r²SCAN": 40, "PBEsol": 19}}, "VASP's_error_in_b_in_HSE06_percent": 3}}, "³³S": {"I": "3/2", "γ/2π_MHz/T": 3.272, "Q_barn": -0.0678, "natural_abundance_percent": 0.76, "tests_on_radicals": {"with s-like spin": {"all_electron_a_in_HSE06_MHz": 230, "VASP's_error_percent": {"HSE06": 1, "r²SCAN": -3, "PBEsol": 3}}, "with pure p spin": {"all_electron_a_in_HSE06_MHz": 34.3, "VASP's_error_percent": {"HSE06": -1, "r²SCAN": -18, "PBEsol": 18}}, "VASP's_error_in_b_in_HSE06_percent": 0}}, "²⁹Si": {"I": "1/2", "γ/2π_MHz/T": -8.465, "natural_abundance_percent": 4.6832, "tests_on_radicals": {"with s-like spin": {"all_electron_a_in_HSE06_MHz": -416, "VASP's_error_percent": {"HSE06": 1, "r²SCAN": -5, "PBEsol": 2}}, "with pure p spin": {"all_electron_a_in_HSE06_MHz": -145, "VASP's_error_percent": {"HSE06": 3, "r²SCAN": -15, "PBEsol": 8}}, "VASP's_error_in_b_in_HSE06_percent": -1}}}, "about_the_shells": "No symmetry was imposed on the runs. The approximate point group has those of the crystal's operations that keep the nearby atoms within 0.07 Å (0.2 Å in a flexible network, if its bonds match), and the main spins and their couplings within 15%, in HSE06 or on a mesh if one was run. Spins and tensors are averaged over it, since the supercell and its k-point often have less symmetry than the defect. Where they split like nuclei by more than that, the group found is too low. A shell is the nuclei of one element that lie about as far from the defect's middle and whose principal values match within about 5% of the largest, by symmetry or by chance. Its values are their mean, and its place, neighbours and axis are those of one of them. Only the defect's own atoms, those with the most spin and the most strongly coupled are given, and none that lies nearly as close to the defect's image in the next cell. The values are for one frozen structure, whose spin can be gathered on fewer atoms than ESR finds. A real centre that hops or tunnels between like distortions shows their average, and one on another of the host's sites may differ.", "approximate_point_group": "Cs", "shells": [{"nucleus": "¹³C", "count": 1, "role": "the defect's own and the one with the most spin in HSE06", "place_Å": "0.02 0.50 -2.11", "neighbours": "1 C at 1.42 Å and 2 Si at 1.77 to 1.78 Å", "spin_on_each_atom": {"HSE06": 0.625, "DD-PBE0": 0.605, "r²SCAN": 0.626, "PBEsol": 0.549, "PBEsol on the mesh": 0.55}, "spin_in_its_sphere_in_HSE06": {"s": 0.019, "p": 0.331}, "isotropic_a_MHz": {"HSE06": 58.9, "DD-PBE0": 51.4, "r²SCAN": 106, "PBEsol": 39.9, "PBEsol on the mesh": 39.7}, "core's_part_of_a_in_HSE06_MHz": -70.2, "axial_b_MHz": {"HSE06": 60.3, "DD-PBE0": 59.0, "r²SCAN": 62.7, "PBEsol": 53.0, "PBEsol on the mesh": 53.0}, "principal_values_in_HSE06_MHz": [180, -1.96, -0.73], "axis_of_b_in_HSE06": "1.00 0.00 0.00"}, {"nucleus": "¹³C", "count": 1, "role": "the defect's own", "place_Å": "-0.02 -0.47 -1.08", "from_the_nearest_atom_with_the_most_spin_Å": 1.42, "neighbours": "1 C at 1.42 Å and 3 Si at 1.80 to 1.85 Å", "spin_on_each_atom": {"HSE06": 0.07, "DD-PBE0": 0.072, "r²SCAN": 0.067, "PBEsol": 0.077, "PBEsol on the mesh": 0.081}, "spin_in_its_sphere_in_HSE06": {"s": -0.001, "p": 0.035}, "isotropic_a_MHz": {"HSE06": -12.1, "DD-PBE0": -11.4, "r²SCAN": -3.37, "PBEsol": -9.73, "PBEsol on the mesh": -9.21}, "core's_part_of_a_in_HSE06_MHz": -8.05, "axial_b_MHz": {"HSE06": 8.64, "DD-PBE0": 8.68, "r²SCAN": 8.34, "PBEsol": 8.66, "PBEsol on the mesh": 9.06}, "principal_values_in_HSE06_MHz": [-22.8, -18.7, 5.2], "axis_of_b_in_HSE06": "1.00 0.00 0.00"}, {"nucleus": "³³S", "count": 1, "role": "the defect's own", "place_Å": "0.00 -0.03 3.19", "from_the_nearest_atom_with_the_most_spin_Å": 5.33, "neighbours": "4 Si at 2.17 to 2.47 Å", "spin_on_each_atom": {"HSE06": 0.0, "DD-PBE0": 0.0, "r²SCAN": 0.0, "PBEsol": 0.0, "PBEsol on the mesh": 0.0}, "isotropic_a_MHz": {"HSE06": -0.41, "DD-PBE0": -0.38, "r²SCAN": -0.44, "PBEsol": -0.65, "PBEsol on the mesh": -0.49}, "axial_b_MHz": {"HSE06": -0.02, "DD-PBE0": -0.02, "r²SCAN": -0.02, "PBEsol": -0.03, "PBEsol on the mesh": -0.03}, "principal_values_in_HSE06_MHz": [-0.45, -0.39, -0.38], "quadrupole_coupling_eQVzz/h_MHz": {"HSE06": 8.25, "DD-PBE0": 8.03, "r²SCAN": 7.81, "PBEsol": 7.29, "PBEsol on the mesh": 7.76}, "η_in_HSE06": 0.09}, {"nucleus": "²⁹Si", "count": 2, "place_Å": "-1.69 -1.13 -1.02", "from_the_nearest_atom_with_the_most_spin_Å": 2.6, "neighbours": "4 C at 1.80 to 1.89 Å and 1 Si at 2.64 Å", "spin_on_each_atom": {"HSE06": 0.035, "DD-PBE0": 0.035, "r²SCAN": 0.035, "PBEsol": 0.037, "PBEsol on the mesh": 0.036}, "spin_in_its_sphere_in_HSE06": {"s": 0.011, "p": 0.018, "d": 0.006}, "isotropic_a_MHz": {"HSE06": -105, "DD-PBE0": -105, "r²SCAN": -108, "PBEsol": -106, "PBEsol on the mesh": -101}, "axial_b_MHz": {"HSE06": -7.03, "DD-PBE0": -7.04, "r²SCAN": -6.87, "PBEsol": -6.97, "PBEsol on the mesh": -6.95}, "principal_values_in_HSE06_MHz": [-119, -98.4, -97.6], "axis_of_b_in_HSE06": "0.88 0.45 -0.14"}, {"nucleus": "²⁹Si", "count": 1, "place_Å": "0.00 0.06 -3.83", "from_the_nearest_atom_with_the_most_spin_Å": 1.77, "neighbours": "4 C at 1.77 to 1.89 Å", "spin_on_each_atom": {"HSE06": 0.013, "DD-PBE0": 0.014, "r²SCAN": 0.009, "PBEsol": 0.017, "PBEsol on the mesh": 0.017}, "spin_in_its_sphere_in_HSE06": {"s": -0.004, "p": -0.01, "d": 0.014}, "isotropic_a_MHz": {"HSE06": 35.0, "DD-PBE0": 31.8, "r²SCAN": 36.9, "PBEsol": 24.9, "PBEsol on the mesh": 25.0}, "axial_b_MHz": {"HSE06": 0.81, "DD-PBE0": 0.68, "r²SCAN": 0.96, "PBEsol": 0.45, "PBEsol on the mesh": 0.47}, "principal_values_in_HSE06_MHz": [36.7, 34.3, 34.1], "axis_of_b_in_HSE06": "0.00 0.07 1.00"}, {"nucleus": "²⁹Si", "count": 1, "place_Å": "0.01 2.03 -1.20", "from_the_nearest_atom_with_the_most_spin_Å": 1.78, "neighbours": "4 C at 1.78 to 1.91 Å", "spin_on_each_atom": {"HSE06": 0.01, "DD-PBE0": 0.011, "r²SCAN": 0.007, "PBEsol": 0.014, "PBEsol on the mesh": 0.014}, "spin_in_its_sphere_in_HSE06": {"s": -0.004, "p": -0.009, "d": 0.013}, "isotropic_a_MHz": {"HSE06": 32.3, "DD-PBE0": 29.4, "r²SCAN": 33.2, "PBEsol": 23.3, "PBEsol on the mesh": 23.5}, "axial_b_MHz": {"HSE06": 0.66, "DD-PBE0": 0.55, "r²SCAN": 0.78, "PBEsol": 0.37, "PBEsol on the mesh": 0.36}, "principal_values_in_HSE06_MHz": [33.7, 31.7, 31.7], "axis_of_b_in_HSE06": "0.00 0.87 0.50"}, {"nucleus": "¹³C", "count": 2, "place_Å": "-1.59 0.89 -4.34", "from_the_nearest_atom_with_the_most_spin_Å": 2.77, "neighbours": "4 Si at 1.86 to 1.89 Å", "spin_on_each_atom": {"HSE06": 0.026, "DD-PBE0": 0.026, "r²SCAN": 0.026, "PBEsol": 0.028, "PBEsol on the mesh": 0.027}, "spin_in_its_sphere_in_HSE06": {"s": 0.003, "p": 0.012}, "isotropic_a_MHz": {"HSE06": 17.2, "DD-PBE0": 16.5, "r²SCAN": 18.3, "PBEsol": 14.4, "PBEsol on the mesh": 15.3}, "core's_part_of_a_in_HSE06_MHz": -2.17, "axial_b_MHz": {"HSE06": 2.67, "DD-PBE0": 2.7, "r²SCAN": 2.76, "PBEsol": 2.78, "PBEsol on the mesh": 2.76}, "principal_values_in_HSE06_MHz": [22.6, 14.7, 14.5], "axis_of_b_in_HSE06": "0.62 -0.37 0.70"}, {"nucleus": "¹³C", "count": 2, "place_Å": "1.61 2.76 -1.76", "from_the_nearest_atom_with_the_most_spin_Å": 2.79, "neighbours": "4 Si at 1.84 to 1.89 Å", "spin_on_each_atom": {"HSE06": 0.02, "DD-PBE0": 0.02, "r²SCAN": 0.02, "PBEsol": 0.021, "PBEsol on the mesh": 0.022}, "spin_in_its_sphere_in_HSE06": {"s": 0.002, "p": 0.009}, "isotropic_a_MHz": {"HSE06": 16.0, "DD-PBE0": 15.9, "r²SCAN": 17.2, "PBEsol": 15.8, "PBEsol on the mesh": 16.7}, "core's_part_of_a_in_HSE06_MHz": -1.49, "axial_b_MHz": {"HSE06": 2.08, "DD-PBE0": 2.09, "r²SCAN": 2.16, "PBEsol": 2.11, "PBEsol on the mesh": 2.19}, "principal_values_in_HSE06_MHz": [20.1, 14.0, 13.8], "axis_of_b_in_HSE06": "0.64 0.76 -0.11"}], "agreement_between_methods": {"about": "Each is against HSE06. The overlap is 1 − Σ|s − s′|/Σ(|s| + |s′|) over all atoms, and is 1 where their spins are the same. The counts and the mean are over the shells above that have a principal value of 5 MHz or more in HSE06, and the mean is of the changes' sizes, in the principal value whose axis lies nearest to that of HSE06's largest.", "DD-PBE0": {"overlap_of_the_atoms'_spins": 0.98, "shells_with_the_same_sign_of_a": "7 of 7", "same_strongest_shell": true, "mean_change_in_the_largest_principal_value_percent": 4}, "r²SCAN": {"overlap_of_the_atoms'_spins": 0.99, "shells_with_the_same_sign_of_a": "7 of 7", "same_strongest_shell": true, "mean_change_in_the_largest_principal_value_percent": 13}, "PBEsol": {"overlap_of_the_atoms'_spins": 0.93, "shells_with_the_same_sign_of_a": "7 of 7", "same_strongest_shell": true, "mean_change_in_the_largest_principal_value_percent": 14}}, "host_crystal": {"space_group": "P6_3mc", "primitive_cell_Å": ["3.0779 0.0000 0.0000", "-1.5390 2.6655 0.0000", "0.0000 0.0000 10.0772"], "supercell_matrix": [[0, 4, 0], [2, -1, -1], [-5, -2, 0]], "nearest_image_Å": 12.3}, "run_times": ["a rough start in PBEsol or PBEsol+U, an HSE06 relaxation, and the couplings in HSE06 and then in the three other methods, and in PBEsol on a mesh, in VASP (161 atoms): 3,301 s on 16 vCPUs (Intel Xeon)."]}